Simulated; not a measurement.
{"property": "capture of carriers at a defect's level", "host": "monoclinic HfO₂", "formula": "HfO2", "space_group": "P2_1/c", "defect": "C on a site of O next to Mg on a site of Hf", "symbol": "C_O–Mg_Hf", "level": "(0/-1)", "lies_on": "site 2 of O's 2 kinds (3 Hf at a mean 2.08 Å in the crystal)", "series": ["Capture at the levels of C_O–Mg_Hf in monoclinic HfO₂", "Capture at the (0/-1) level of C_O in monoclinic HfO₂, alone and with a neighbouring defect", "Capture at the (0/-1) level of Mg_Hf in monoclinic HfO₂, alone and with a neighbouring defect"], "method": "Every value is calculated by DFT, and not measured, in our plane-wave PAW DFT code. Each is under its method's name: the screened hybrid HSE06; DD-r²SCAN, which is r²SCAN with a share of 1/ε∞ = 0.22 of unscreened exact exchange; the middle-range hybrid HISS; or plain r²SCAN, whose gap is too narrow. The cell has 144 sites, on r²SCAN's lattice, with one mean-value k-point and smooth cutoffs centred on 510 eV (HSE06 and HISS) and 540 eV (DD-r²SCAN and r²SCAN). Each charge's start came from a search of many sites, shapes and spins in r²SCAN and HSE06, on an earlier build. HSE06 relaxed those starts. To find two states that a downhill path joins, one charge's structure is then given the other charge and relaxed. Each method relaxed both states at those spins, and followed each along the line through the minima, with closed shells kept unpolarised. Lower electronic states were searched for at both minima's structures, and not at the other points. The points take a looser SCF tolerance than the default, which moved a test's energy by under 0.2 meV. Where the carrier leaves its orbital on the defect, the difference of the two curves is extended as a straight line. Levels have Kumagai and Oba's correction (Phys. Rev. B 89, 195205), and count from that method's own band edges. The ions beyond the cell are added, as a second vibration that a point charge displaces, to the relaxation energies, Huang–Rhys factors, light, barriers and cross-sections. Cross-sections follow Alkauskas, Yan and Van de Walle (Phys. Rev. B 90, 075202), on each method's anharmonic curves. All take HSE06's electron–phonon coupling with the bands within 26 meV of the edge, uncorrected for the cell's charge, and a point charge's Sommerfeld factor at HSE06's harmonic mean mass. That analysis is by our own code. There is no spin–orbit coupling, dispersion term, vibrational entropy or narrowing of the gap by vibrations.", "lab_check": {"result": "This kind missed most of the marks that were set before it was compared with measurements. Only its levels passed. The figures are HSE06's, mostly for Si, Ge and GaN, and no gate oxide or silicon nitride was checked.", "levels": "Passed in HSE06 and DD-r²SCAN, and missed in the other two. 55 of 57 were found, and missed by 0.13 eV on average (10% of the gap), and by up to 0.67. DD-r²SCAN's missed by 0.13, HISS's by 0.18 and r²SCAN's by 0.28. Differences within a host missed by 0.14 eV, which is 90% of their mean size, though those over 0.2 eV had the right sign in 93% of pairs. The only three in oxides (Ga₂O₃ and ZnO) were all about 0.4 eV too shallow (34 to 71% of their depth). HSE06's gaps of GaN and AlN are 8% too narrow, and the other hybrids' 5 to 16% too wide. Oxides' gaps may be further off.", "relaxation_energies": "Missed. 20 were too large by 0.17 eV on average (53% of the measured mean), as an offset and not a factor, and the other hybrids' were larger still. In GaN about 0.07 eV of that comes from how the measured ones are defined. Changes within a host were good to 28%, and those over 0.1 eV had the right sign in 96% of pairs. Ten phonon energies were 37% too low, largely as they leave out the ions beyond the cell.", "light": "Missed. All 16 energies were too low, by 0.45 eV on average (17%; DD-r²SCAN's missed by 12% and HISS's by 11%) and by up to 1.3 in ZnO, though changes over 0.2 eV within a host all had the right sign. Ten widths in GaN were within 11% on average, but their order was unreliable.", "cross_sections": "Missed badly. 30 of 44 got a value. The 16 that release under three times their relaxation energy were off by a median factor of 10, and by up to 10⁵. The other 14 were off by a median factor of about 6,000, and by up to 10¹⁰ or more, nearly all too low, as were all 7 at attractive centres.", "barriers": "Missed. The cross-sections' own had a value for only 11, which missed by 0.02 eV on average, or as much as their size. Of the 16 classical barriers on the curves, 8 were under 0.1 eV, and the rest were 0.12 to 2.3 eV. So a high barrier or a small cross-section here doesn't show that the real capture is slow."}, "known_error": "A random sample, of 69 levels of 25 defects, was repeated in HSE06 in a cell about twice as large, at one k-point. In gaps over 2 eV the levels moved by 0.3% of the gap on average, the relaxation energies by 1.5% of their mean and the barriers by 5% of theirs. In narrower gaps those were 1.3%, 7% and 27%, the last mostly in a few cases. Cross-sections typically moved under twofold, but at worst by over 10⁵ (in Ge). By the later, fuller set of those repeats, about one in nine distances between the minima, and one in seven Huang–Rhys factors, moved by 10% or more. Searching 26 crossings in all coordinates changed their barriers by about 20% of their mean, and lowered 5 by over 0.1 eV. In a small cell, VASP's HSE06 repeated 172 sums of the two relaxation energies to 0.3% of their mean in the wider gaps, and to 0.5% in the narrower. In one more it ended in another electronic state, and was 55% higher. A barrier that rests on an extended curve is rough. Searching 61 defects again, with three times the random moves, found a lower state at 7 of their 183 stable charges (4%).", "definitions": "Q is the mass-weighted distance along the straight line from the higher charge's minimum (x = 0) to the lower's (x = 1). A charge's relaxation energy is its energy at the other's structure above its own minimum. Its phonon energy is from the cell's curvature along Q about that minimum, and its Huang–Rhys factor counts the phonons in its relaxation. A barrier on the curves is the least classical energy at which the two states meet, with the carrier at its band's edge. Tunnelling or a crossing off the line can make a real activation energy far lower, and a repulsive centre's field adds to it. Marcus's is (released − λ)²/4λ, for the mean relaxation energy λ, where the two are within twofold. A capture is inverted if it releases more than the final charge's relaxation energy. Light's energies are vertical ones, between the level and that band's edge. They're given where they lie in the gap and both charges keep the carrier on the defect, and don't show that it glows. A width is at half height, for a Gaussian. It takes one vibration along the line for all those in the cell, and so is narrower than they would give wherever soft and stiff ones both take part. A cross-section is for direct capture by many phonons alone, into one final structure, and is the coefficient over √(3kT/m), with the density-of-states mass. It leaves out capture through excited or hydrogen-like states, other vibrations, Auger capture and light, so a real one can be far larger. The carrier is taken to be in its band, though many oxides trap holes by themselves. A host's atom between the sites, with an empty site beside it, has sometimes just swung aside by about 1 Å, with its bonds whole. A small v is a vacancy.", "notes_with_values_in_HSE06_unless_they_name_another_method": ["In this host HSE06 traps a hole with no defect, about 0.11 eV from its band's edge. So a defect binds one only by as much as its level is deeper than that.", "Some of these results are doubtful; see the notes after them."], "band_gap_eV": {"HSE06": 5.72, "DD-r²SCAN": 6.58, "HISS": 6.58, "r²SCAN": 4.59}, "level_above_valence_band_eV": {"HSE06": 3.76, "DD-r²SCAN": 4.26, "HISS": 4.4, "r²SCAN": 2.97}, "distance_between_the_minima_u½Å": {"HSE06": 2.46, "DD-r²SCAN": 2.47, "HISS": 2.46, "r²SCAN": 2.42}, "longest_move_of_an_atom_Å": {"HSE06": 0.12, "DD-r²SCAN": 0.13, "HISS": 0.13, "r²SCAN": 0.12}, "part_of_each_relaxation_energy_from_ions_beyond_the_cell_eV": 0.28, "states": [{"charge": 0, "net_spin_μB": 2, "structure_in_HSE06": "One C lies between the sites, with 1 O at 1.32 Å, 3 Hf at 2.34 to 2.73 Å and 1 Mg at 2.36 Å. One Mg lies 0.31 Å from a 7-fold site of Hf, with 6 O at 1.98 to 2.31 Å and 1 C at 2.36 Å. A 3-fold site of O is empty, 1.10 Å from the C and 2.33 Å from the Mg. Those two atoms are 2.36 Å apart.", "relaxation_energy_eV": {"HSE06": 1.14, "DD-r²SCAN": 1.19, "HISS": 1.24, "r²SCAN": 1.07}, "phonon_energy_meV": {"HSE06": 35, "DD-r²SCAN": 36, "HISS": 37, "r²SCAN": 34}, "Huang_Rhys_factor": {"HSE06": 28.0, "DD-r²SCAN": 29.0, "HISS": 29.0, "r²SCAN": 26.0}}, {"charge": -1, "net_spin_μB": 1, "structure_in_HSE06": "One C lies 0.98 Å from a 3-fold site of O, with 1 O at 1.44 Å, 3 Hf at 2.20 to 2.77 Å and 1 Mg at 2.31 Å. One Mg lies on a 7-fold site of Hf, with 6 O at 2.00 to 2.34 Å and 1 C at 2.31 Å. Those two atoms are 2.31 Å apart.", "relaxation_energy_eV": {"HSE06": 1.06, "DD-r²SCAN": 1.1, "HISS": 1.15, "r²SCAN": 0.99}, "phonon_energy_meV": {"HSE06": 33, "DD-r²SCAN": 34, "HISS": 35, "r²SCAN": 32}, "Huang_Rhys_factor": {"HSE06": 27.0, "DD-r²SCAN": 28.0, "HISS": 28.0, "r²SCAN": 25.0}}], "electron_capture": {"reaction": "C_O–Mg_Hf(0) + e⁻ → C_O–Mg_Hf(-1)", "centre": "neutral", "energy_released_eV": {"HSE06": 1.96, "DD-r²SCAN": 2.32, "HISS": 2.17, "r²SCAN": 1.61}, "Marcus's_barrier_eV": {"HSE06": 0.17, "DD-r²SCAN": 0.3, "HISS": 0.2, "r²SCAN": 0.08}, "emitted_light_eV": {"HSE06": 0.9, "DD-r²SCAN": 1.22, "HISS": 1.02, "r²SCAN": 0.62}, "its_width_at_0_K_eV": {"HSE06": 0.51, "DD-r²SCAN": 0.52, "HISS": 0.53, "r²SCAN": 0.49}, "absorbed_light_that_frees_the_carrier_eV": {"HSE06": 3.1, "DD-r²SCAN": 3.51, "HISS": 3.41, "r²SCAN": 2.69}, "direct_multiphonon_cross_section_at_300_K_cm²": {"HSE06": 7.2e-17, "DD-r²SCAN": 1.8e-18, "HISS": 2.9e-17, "r²SCAN": 8.5e-16}, "its_range_among_the_hybrids_in_decades": 1.6, "in_HSE06": {"coupling_eV_per_u½Å": 0.028, "coupling_taken_at": "C_O–Mg_Hf(-1)", "Sommerfeld_factor_at_300_K": 1.0, "coefficient_at_300_K_cm³_per_s": 6.7e-10, "cross_section_cm²": {"150 K": 3.8e-17, "450 K": 1.5e-16}, "its_activation_energy_near_300_K_eV": 0.04}}, "hole_capture": {"reaction": "C_O–Mg_Hf(-1) + h⁺ → C_O–Mg_Hf(0)", "centre": "attractive", "energy_released_eV": {"HSE06": 3.76, "DD-r²SCAN": 4.26, "HISS": 4.4, "r²SCAN": 2.97}, "Marcus's_barrier_eV": {"HSE06": 1.6, "DD-r²SCAN": 2.11, "HISS": 2.15, "r²SCAN": 0.91}, "emitted_light_eV": {"HSE06": 2.62, "DD-r²SCAN": 3.07, "HISS": 3.17, "r²SCAN": 1.9}, "its_width_at_0_K_eV": {"HSE06": 0.54, "DD-r²SCAN": 0.55, "HISS": 0.57, "r²SCAN": 0.53}, "absorbed_light_that_frees_the_carrier_eV": {"HSE06": 4.82, "DD-r²SCAN": 5.36, "HISS": 5.56, "r²SCAN": 3.96}, "doubts_on_the_cross_section": "In HSE06 the capture releases over three times its relaxation energy, where one vibration gives far too little, and other routes usually take over. An attractive centre often captures much faster through its hydrogen-like states.", "direct_multiphonon_cross_section_at_300_K_cm²": {"HSE06": "under 1e-24", "DD-r²SCAN": "under 1e-24", "HISS": "under 1e-24", "r²SCAN": 6.4e-23}, "in_HSE06": {"coupling_eV_per_u½Å": 0.004, "coupling_taken_at": "C_O–Mg_Hf(0)", "Sommerfeld_factor_at_300_K": 15.0}}, "agreement_between_methods": {"the_level_lies": {"in the gap's upper half": "HSE06, DD-r²SCAN, HISS and r²SCAN"}, "the_lower_barrier_on_the_curves_is": {"the electron's": "HSE06, DD-r²SCAN, HISS and r²SCAN"}, "the_electron's_capture_is": {"inverted": "HSE06, DD-r²SCAN, HISS and r²SCAN"}, "the_hole's_capture_is": {"inverted": "HSE06, DD-r²SCAN, HISS and r²SCAN"}, "range_of_λ_among_the_hybrids_as_percent_of_its_mean": 8}, "atoms_in_HSE06": {"orbital_that_takes_the_carrier": "By Löwdin's projections at x = 0.5 and one k-point, which can make like atoms differ, it has 47% on C1 (mostly p), 13% on O1 (mostly p), 13% on Hf2 (mostly d) and 12% on Hf1 (mostly d), and 1% on the half of the atoms that is furthest from the defect.", "bonds_and_near_distances_that_change_most_Å_from_0_to_-1": ["Hf1–C1 2.473 → 2.314", "Hf1–O11 2.259 → 2.397", "Hf2–C1 2.337 → 2.201", "O12–Hf2 2.173 → 2.297", "O1–C1 1.317 → 1.436", "Hf3–O1 2.183 → 2.095"], "columns": "atom | place at x = 0, in Å from the defect's middle | move to x = 1, in Å | moments at x = 0 and 1, in μB | Bader charges likewise", "nearest_atoms": ["Mg1 | -0.69 0.85 -1.05 | 0.04 -0.03 -0.01 | 0.05 0.04 | 1.76 1.76", "C1 | 0.53 -0.77 0.14 | -0.04 0.07 0.09 | 0.98 0.53 | -0.07 -0.58", "O1 | 0.59 -0.87 -1.17 | 0.04 0.02 -0.03 | 0.32 0.11 | -1.33 -1.31", "O3 | 1.12 1.71 -0.65 | -0.01 0.06 -0.04 | 0.02 0.01 | -1.40 -1.39", "O4 | -1.71 2.16 0.21 | 0.00 -0.01 0.00 | 0.00 0.00 | -1.44 -1.44", "Hf1 | 1.93 1.03 1.11 | -0.07 -0.04 -0.06 | 0.14 0.05 | 2.70 2.65", "Hf2 | -1.07 -1.64 1.60 | 0.05 0.02 -0.07 | 0.15 0.04 | 2.71 2.65", "O5 | -2.13 -0.54 0.06 | -0.06 -0.01 -0.02 | 0.04 0.04 | -1.43 -1.43", "O6 | -1.66 -0.51 -2.66 | -0.02 0.00 0.00 | 0.01 0.00 | -1.43 -1.43", "O7 | -0.16 -0.76 3.28 | 0.00 -0.01 0.01 | 0.00 0.00 | -1.38 -1.38", "O8 | 3.10 -0.55 -0.04 | 0.02 -0.01 0.00 | 0.04 0.03 | -1.40 -1.40", "O9 | 0.64 2.37 1.94 | 0.00 0.00 0.00 | 0.00 0.01 | -1.37 -1.38", "O10 | 0.64 -2.79 1.98 | 0.00 -0.04 0.02 | 0.04 0.03 | -1.35 -1.35", "Hf3 | 2.41 -2.06 -1.37 | -0.06 0.03 0.02 | 0.07 0.05 | 2.74 2.74", "O11 | 3.02 2.05 2.81 | 0.01 0.01 0.03 | 0.01 0.00 | -1.41 -1.41", "O12 | -2.10 -3.13 2.81 | -0.03 -0.04 0.01 | 0.01 0.00 | -1.40 -1.41"]}, "curves_in_HSE06": {"columns": "x | Q in u½Å | the cell's energy in eV above its own minimum, of C_O–Mg_Hf(0) | of C_O–Mg_Hf(-1). Brackets mark a point that the curve leaves out, as one charge's electrons are changing their state there or before it, and a dash one that wasn't obtained.", "points": ["-1.65 | -4.06 | 2.610 | –", "-1.22 | -3.01 | 1.408 | (3.487)", "-0.81 | -2.00 | 0.607 | 2.482", "-0.40 | -0.98 | 0.145 | 1.500", "0.00 | 0.00 | 0.000 | 0.774", "0.25 | 0.62 | 0.055 | 0.438", "0.50 | 1.23 | 0.218 | 0.196", "0.75 | 1.85 | 0.487 | 0.049", "1.00 | 2.46 | 0.858 | 0.000", "1.42 | 3.50 | 1.711 | 0.143", "1.86 | 4.59 | 2.894 | 0.605", "2.31 | 5.68 | 4.368 | 1.406", "2.76 | 6.81 | (6.122) | 2.607"]}, "host_crystal": {"primitive_cell_Å": ["5.1136 0.0000 -0.0068", "0.0000 5.1816 0.0000", "-0.8647 0.0000 5.2237"], "supercell_matrix": [[-1, 2, -1], [1, 2, 1], [2, -1, -1]], "nearest_image_Å": 12.4, "means_over_directions_in_r²SCAN": {"optical_permittivity": 4.55, "static_permittivity": 17.6, "mean_longitudinal_optical_phonon_meV": 83}, "masses_of_one_band_and_valley_in_HSE06": {"electron": {"density_of_states": 1.6, "harmonic_mean": 1.3}, "hole": {"density_of_states": 3.1, "harmonic_mean": 2.7}}}, "notes_on_the_results": {"notes_with_values_in_HSE06_unless_they_name_another_method": ["In C_O–Mg_Hf(0), C has left its site.", "C_O–Mg_Hf(-1) is never the lowest charge (a negative U), by at least 0.02 eV: 0 and -2 are equal at 3.73 eV from the valence band's edge."]}, "run_times": ["HSE06 relaxation and search for lower electronic states in our DFT code, 3 runs (144 atoms): 33 to 42 s each on one H100.", "HSE06 in our DFT code: both charges' relaxations, the points of both curves, and the searches for lower electronic states (144 atoms): 305 s on one H100.", "HSE06 relaxation of the perfect supercell, and band edges in the primitive cell, in our DFT code (144 atoms): 19 s on one H200.", "HSE06 electron–phonon couplings with the band edges in our DFT code (144 atoms): 201 s on one H100.", "DD-r²SCAN in our DFT code: both charges' relaxations, the points of both curves, and the searches for lower electronic states (144 atoms): 368 s on one H100.", "DD-r²SCAN relaxation of the perfect supercell, and band edges in the primitive cell, in our DFT code (144 atoms): 17 s on one H200.", "HISS in our DFT code: both charges' relaxations, the points of both curves, and the searches for lower electronic states (144 atoms): 404 s on one H100.", "HISS relaxation of the perfect supercell, and band edges in the primitive cell, in our DFT code (144 atoms): 49 s on one H200.", "r²SCAN in our DFT code: both charges' relaxations, the points of both curves, and the searches for lower electronic states (144 atoms): 1,933 s on 32 vCPUs (AMD EPYC 9755).", "r²SCAN relaxation of the perfect supercell, and band edges in the primitive cell, in our DFT code (144 atoms): 20 s on 32 vCPUs (AMD EPYC)."]}